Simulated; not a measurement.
{"formula": "La5Ni2Zn", "space_group": "I4/mcm", "property": "electric field gradients and quadrupole couplings", "method": {"name": "r²SCAN", "program": "dft", "known_error": "In our tests on 74 crystals, none a known magnet or with a U, 83 quadrupole couplings lay typically 10% from the measured ones, but small ones can be far off, and in four salts with nearly degenerate d orbitals Fe's Mössbauer splittings were mostly 1.6 to 3 times too large."}, "notes": ["The gradients are those of the magnetic state, whose order, uneven filling of the orbitals or slight distortion can give a site a gradient or an asymmetry that the structure's symmetry forbids. An NQR line leaves out the hyperfine field of that order, which would split it."], "caution": "Some of these results are doubtful; see the notes after them.", "structure": {"cell": {"a": 8.078, "c": 13.236}, "sites": [["La", "4c", 0, 0, 0], ["La", "16l", 0.1596, 0.6596, 0.1393], ["Ni", "8h", 0.3825, 0.8825, 0], ["Zn", "4a", 0, 0, 0.25]], "relaxed_in": "r²SCAN", "starting_structure": "a calculated one from the Alexandria database"}, "values": {"sites": null}, "ground_state": {"method": "r²SCAN", "program": "dft", "energy_above_hull_meV_per_atom": 28, "magnetic_order": "ferromagnetic"}, "notes_on_the_results": {"notes": ["The gradients are for atoms at rest. Vzz is the tensor's principal value of largest size, in 10²¹ V/m², and η its asymmetry. C_Q is the size of eQVzz/h, for ¹³⁹La, which has spin 7/2 and Q = +206 mb (Stone, IAEA, INDC(NDS)-0833, 2021). A site's number counts its element's sites in the structure's order. None is given as a value, since a gradient at La didn't settle.", "The gradient at La1 didn't settle, since its Vzz of about +0.10 changes by 0.14 on a coarser mesh of k-points.", "At La2, Vzz = +6.88 along c and η = 0.29, so ¹³⁹La has C_Q = 34.3 MHz and its highest NQR line at 7.28 MHz.", "Vzz at other sites: Ni −5.12, Zn −0.05. Vzz at Zn is unsure, since it changes much with the k-points.", "At another element's site that isn't called unsure, a coarser mesh of k-points may change the gradient by up to a quarter, or by 0.04 × 10²¹ V/m² where it is small.", "The remaining notes are on the crystal's structure and ground state.", "DFT often gives a metal weak moments that the real one lacks, so this one's may not be real."]}, "run_times": {"this_property": ["r²SCAN single point with electric field gradients, 2 runs (16 atoms, spin-polarised): 63 s (200 k-points) and 99 s (432 k-points) on 16 vCPUs (Intel Xeon)."]}}